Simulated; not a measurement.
{"formula": "Rb3Tb2DyO6", "space_group": "C2/m", "property": "band gap", "method": {"name": "HSE06, without phonons or spin–orbit coupling", "program": "our DFT code", "known_error": "In our tests on crystals other than halides to which it gave 4 to 6 eV, HSE06 missed 14 measured band gaps by 0.4 eV on average, nearly always too narrow, and 28 edges of absorption by as much, either way."}, "notes": ["HSE06's band edges were sought on its k-mesh, at points where the ground state's bands lie at or near their edges, and where its own levels pointed to a narrower gap. So a place that symmetry doesn't fix is usually taken from those bands, and is only rough.", "Real 4f levels can lie within the gap, and absorb light below it.", "Coordinates of k are in the reciprocal axes of the conventional cell.", "The remaining notes are on the crystal's structure and ground state.", "Tb and Dy are calculated as trivalent, with their 4f electrons held in the core, so those moments and levels are left out. Their PAW files are pslibrary's, regenerated with an added f projector that was set by agreement with VASP."], "structure": {"cell": {"a": 6.051, "b": 10.481, "c": 6.819, "beta": 107.21}, "sites": [["Rb", "2a", 0, 0, 0], ["Rb", "4g", 0, 0.3335, 0], ["Tb", "4h", 0, 0.1667, 0.5], ["Dy", "2d", 0, 0.5, 0.5], ["O", "4i", 0.2271, 0, 0.6764], ["O", "8j", 0.2247, 0.3341, 0.6764]], "relaxed_in": "r²SCAN", "starting_structure": "a calculated one from the Alexandria database"}, "values": {"band_gap_eV": 5.05, "gap_type": "indirect", "valence_top_at": "Γ", "conduction_bottom_at": "zone-boundary point k = (0, 1, 0)", "least_direct_gap_eV": 5.14, "least_direct_gap_at": "near k = (0.51, 0.44, −0.52)"}, "ground_state": {"method": "r²SCAN", "program": "our DFT code", "energy_above_hull_meV_per_atom": 0, "band_gap_eV": 4.06, "magnetic_order_without_4f_moments": "none"}, "notes_on_the_results": {"notes": ["The remaining notes are on the crystal's structure and ground state.", "Tb's filled 4f level can really lie above the anions' bands, and narrow the gap greatly. Tb₂O₃'s measured optical gap is 3.8 eV (quoted by Gillen et al., arXiv:1208.0503), while in our test HSE06 gave 5.1 with Tb's 4f shell frozen."]}, "run_times": {"this_property": ["Our DFT code, HSE06 single point with band energies (12 atoms, 3×3×3 k-mesh, bands at 8 k-points): 86 s on 16 vCPUs (Intel Xeon)."]}}